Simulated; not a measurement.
{"formula": "PbTiO4", "space_group": "I4_1md", "property": "effective masses", "method": {"name": "r²SCAN without spin–orbit coupling or phonons, as the bare bands' conductivity masses, averaged over each edge's carriers at 300 K", "program": "The DFT code and BoltzTraP2 26.3.1"}, "notes": ["A carrier's mass is the harmonic mean over directions.", "The distance to the next band is the least at one k-point, among the states within 0.1 eV of the edge.", "Spin–orbit coupling on its heavy atoms can change the masses markedly.", "The remaining notes are on the crystal's structure and ground state.", "The gap in r²SCAN is typically 20 to 30% too narrow, by our tests."], "caution": "Some of these results are doubtful; see the notes after them.", "structure": {"cell": {"a": 6.745, "c": 6.41}, "sites": [["Pb", "4a", 0, 0, 0], ["Ti", "4a", 0, 0, 0.4947], ["O", "8b", 0, 0.3021, 0.5214], ["O", "8b", 0, 0.3105, 0.9758]], "relaxed_in": "r²SCAN", "starting_structure": "a calculated one from the Alexandria database"}, "values": {"electron_mass_mₑ": 0.48, "electron_masses_by_direction_mₑ": {"in the ab plane": 0.65, "along c": 0.32}, "electron_density_of_states_mass_mₑ": 0.56, "effective_density_of_conduction_states_at_300_K_per_cm3": 1.1e+19, "conduction_bottom_at": "Γ", "distance_to_the_next_conduction_band_eV": 0.0, "hole_mass_mₑ": 1.9, "hole_masses_by_direction_mₑ": {"in the ab plane": 1.7, "along c": 2.7}, "hole_density_of_states_mass_mₑ": 1.9, "effective_density_of_valence_states_at_300_K_per_cm3": 6.7e+19, "valence_top_at": "Γ", "distance_to_the_next_valence_band_eV": 0.34}, "ground_state": {"method": "r²SCAN", "program": "dft", "energy_above_hull_meV_per_atom": 75, "magnetic_order": "none"}, "notes_on_the_results": {"notes": ["The gap of these bands, 1.52 eV, is well under HSE06's with spin–orbit coupling, 2.55, so their edges may be other states than the real ones, or have other shapes."], "on_the_method": {"known_error": "These bands' gap is far from HSE06's, which our tests don't cover, and a light band's mass can then be off by a factor of two or more."}}, "run_times": {"this_property": ["r²SCAN single point with band energies, 4 runs (12 atoms, 4×4×4 k-mesh): from 11 s (bands at 44 k-points) to 20 s (bands at 123 k-points) on 4 vCPUs (AMD EPYC), summing to 58 s.", "r²SCAN single point with band energies, 2 runs (12 atoms, 4×4×4 k-mesh, bands at 320 k-points): 9 s each on 16 vCPUs (AMD EPYC).", "BoltzTraP2, band interpolation and Boltzmann transport (12 atoms, 5 bands, 273 irreducible k-points): 11 s on 4 vCPUs (Intel Xeon).", "Together these used 9.4 vCPU-minutes."]}}